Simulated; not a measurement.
{"formula": "YHg3", "space_group": "P6_3/mmc", "property": "electron–phonon coupling and superconductivity", "method": {"name": "Harmonic phonons and their coupling to the electrons by linear response in r²SCAN, without spin–orbit coupling, and then the isotropic Eliashberg equations, with an assumed μ* of 0.13, the conventional value (arXiv:cond-mat/9604124), which we take at the phonons' root mean square energy", "program": "dft", "known_error": "In our tests on 39 superconductors it gave 0.3 to 5.5 times the measured transition temperature, and typically 1.3 times, on 20 its λ was typically 1.5 times the value inferred from experiment, and a few metals that hardly superconduct, or don't, got transitions of up to 12 K."}, "notes": ["The mesh of phonons stands for a supercell 13 Å wide. The electrons' smearing of 0.4 eV, with which the phonons were calculated, can hide a weak charge-density wave. For the sums over the Fermi surface, the phonons and their coupling were interpolated onto a much denser mesh.", "Spin–orbit coupling is left out, which may matter with Hg.", "Our own script gets the gap at 0 K, which is Δ and not 2Δ, from the isotropic transition by Mitrović's fit, the coherence length from that gap, and the penetration depth from λ and the plasma energy, as means over directions for a crystal without defects."], "caution": "Some of these results are doubtful; see the notes after them.", "structure": {"cell": {"a": 6.611, "c": 4.941}, "sites": [["Y", "2c", "1/3", "2/3", 0.25], ["Hg", "6h", 0.8347, 0.6694, 0.25]], "relaxed_in": "r²SCAN", "starting_structure": "a measured one from the Crystallography Open Database"}, "values": {"electron_phonon_coupling_lambda": 0.6, "lambda_by_the_element_that_moves": {"Y": 0.12, "Hg": 0.48}, "three_lowest_branches_share_of_lambda_percent": 24, "most_strongly_coupled_share_of_the_zone_that_gives_half_of_lambda_percent": 46, "superconducting_temperature_K": 1.1, "superconducting_temperature_at_other_mu_star_K": {"0.10": 1.6, "0.16": 0.67}, "superconducting_temperature_anisotropic_K": 1.1, "superconducting_temperature_by_mcmillans_formula_K": 1.2, "superconducting_temperature_by_allen_and_dynes_formula_K": 1.2, "superconducting_gap_meV": 0.16, "gap_spread_percent": 21, "london_penetration_depth_nm": 48, "coherence_length_nm": 590, "sommerfeld_coefficient_with_phonon_enhancement_mJ_per_K2_per_mol_of_formula_units": 6.8, "states_of_both_spins_at_fermi_level_per_eV_per_atom": 0.45, "plasma_energy_eV": 5.2, "root_mean_square_fermi_speed_1e6_m_per_s": 0.73, "coupling_weighted_logarithmic_mean_phonon_energy_meV": 6.5, "coupling_weighted_root_mean_square_phonon_energy_meV": 8.6, "lambda_times_mean_square_phonon_energy_meV2": 45, "phonon_energy_below_which_half_of_lambda_lies_meV": 6.3, "highest_phonon_energy_meV": 18}, "measured": ["The measured superconducting critical temperature is 1 ± 0.1 K, from the specific heat, on single crystals (Witthaut et al., ACS Organic & Inorganic Au, 2023)."], "ground_state": {"method": "r²SCAN", "program": "dft", "energy_above_hull_meV_per_atom": 0, "magnetic_order": "none"}, "notes_on_the_results": {"notes": ["The anisotropic transition temperature is from equations that let the gap vary over the Fermi surface, and follow the density of states away from the Fermi level. At a quarter of that temperature, the middle 90% of the states at the Fermi level have gaps of 0.15 to 0.18 meV, a spread of 21% of their mean.", "With an eighth of the points on the mesh for the Fermi surface, λ comes out within 1%, and the transition within 0.1 K. The full mesh's density of states is within 3% of the converged one. The phonons' own mesh wasn't refined. At q = (0, 0, 0.5) and q = (0.5, 0, 0.5) in the reciprocal axes of the cell that is given, where a distortion would double the primitive cell, the phonons are merely interpolated, so an instability there could be missed."]}, "run_times": {"this_property": ["r²SCAN single point, 2 runs (8 atoms): 5 s (80 k-points) and 11 s (640 k-points) on 4 vCPUs (AMD EPYC).", "r²SCAN relaxation, 2 runs (8 atoms, 4 steps): 17 s (288 k-points) and 18 s (640 k-points) on 4 vCPUs.", "r²SCAN DFPT electron–phonon coupling with its ground state, Boltzmann resistivity and Eliashberg equations (8 atoms, 324 k-points, 12-point q-mesh, 2,592-point fine k- and q-mesh): 7.6 min on 60 vCPUs (Intel Xeon).", "Together these used 7.7 vCPU-hours."]}}